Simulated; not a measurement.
{"fragment": "PF3", "formula": "PF3", "face": "Mo₅Si₃(110)", "about": "Part of a network of reactions for the thermal atomic layer deposition of Mo5Si3 on itself. The slab was cut from the crystal at rev-vdW-DF2's lattice (a = 9.661, c = 4.905 Å), and is 6.8 Å thick, with its lowest 39% of atoms held and Si outermost. In rev-vdW-DF2 it had the lowest surface energy of 18 endings of 3 low-index faces that aren't polar, each in its smallest cell, at chemical potentials midway between those of the film's equilibria with its two neighbouring solids. In rev-vdW-DF2's tests of this slab with Cl, CO and an adatom, a finer k-mesh than the energies' moved an energy of adsorption by up to 0.01 eV (0.7%), a wider cell (where the site was the same) by 0.010 eV (0.5%), and more held layers by 0.11 eV (5.8%), where the percentages are of those energies' mean size.", "method": "Plane-wave PAW DFT. rev-vdW-DF2 made the structures and vibrations, from starts that learned potentials proposed, and r²SCAN+rVV10, optB88-vdW and RPBE are single points on those structures. optB88-vdW is close kin to rev-vdW-DF2, so their agreement shows little, and RPBE has no dispersion, so it binds large fragments too weakly. A star marks what is adsorbed. Each fragment is alone in its cell on a clean face, where a film that grows is crowded and rough. Energies are electronic, with no zero-point energy unless they say so. The slab is Mo30Si24, with its lowest 21 atoms held, in a cell of 1.01 nm² by 22.5 Å, with a dipole correction. Its k-mesh is 2×2 shifted for structures and 3×3 for energies, which are extrapolated from a Gaussian smearing of 0.2 eV. Each energy had a search for lower electronic states. rev-vdW-DF2's also tested for a magnet, and the other methods have spin only where it found one. Free molecules and solids were relaxed in rev-vdW-DF2 too, in cells and meshes of their own, and each method has one cutoff for them and the slab. Atoms count as bonded within 1.22 times the sum of their covalent radii plus 0.1 Å, and hollows of different stacking aren't told apart. Wavenumbers are with the slab held still, so by the reduced mass the stretch of a bond to one of its atoms is too low, by up to about half where that atom is much the lighter.", "search": "The learned potential PET-MAD relaxed 112 starts, which were made by docking it at random sites. It then tried 64 changes to the lowest. Another learned potential relaxed 144 more starts. DFT relaxed 4 of the proposed structures.", "known_errors": ["Against 9 binding energies of H, O and small molecules on Ru, Rh and Ir, derived from measurements, the mean absolute error was 0.33 eV (29% of the mean size) in rev-vdW-DF2, 0.49 (43%) in r²SCAN+rVV10, 0.33 (29%) in optB88-vdW and 0.29 (25%) in RPBE. In rev-vdW-DF2, all of them were too strong. RPBE's error is mostly that of NH₃ and two alkanes, which it binds too weakly or not at all. In rev-vdW-DF2, 7 differences between them of over 0.2 eV (0.61 on average) were 25% off, and 100% had the right sign. So rev-vdW-DF2 missed our pass mark (0.2 eV and 25%, with differences under 50% off and 85% right in sign). Trends between faces are barely tested. No measured case had a halogen, a precursor or a large ligand, or was on Mo or a compound.", "A random 75 early fragments were searched again, about three times as hard and from another seed. In rev-vdW-DF2 that found a state over 0.1 eV lower (3% of a mean formation energy) in 6 of them, by at most 0.8 eV. The larger ones among them had had about 50 to 65 starts on PET-MAD, where later ones have 112."], "first_starts_that_became_something_else_on_PET-MAD": {"PF2* + F*": 33, "PF* + 2 F*": 4, "3 F* + P*": 1}, "adsorption_energy_eV": {"reaction": "PF3(g) → PF3*", "rev-vdW-DF2": -1.23, "r²SCAN+rVV10": -1.5, "optB88-vdW": -1.23, "RPBE": -0.61, "range": "0.89 eV, 78% of their mean size (0.27 eV without RPBE)", "signs": "agree"}, "formation_energy_eV": {"reaction": "3 HF(g) + PH3(g) → PF3* + 3 H2(g)", "rev-vdW-DF2": -2.63, "r²SCAN+rVV10": -2.9, "optB88-vdW": -2.77, "RPBE": -1.62, "range": "1.28 eV, 52% of their mean size (0.27 eV without RPBE)", "signs": "agree"}, "desorption": {"about": "Whole, by detailed balance with an ideal gas, assuming that every collision sticks with no barrier, on 15 sites a nm². It may react sooner. The adsorbate's atoms vibrate harmonically on a rigid slab, with imaginary modes and those under 50 cm⁻¹ raised to that, which understates the entropy of what is loosely bound.", "°C": [200, 300, 400], "rev-vdW-DF2_zero_point_change_on_adsorbing_eV": 0.05, "free_energy_of_adsorption_at_10_Pa_eV": {"rev-vdW-DF2": [0.05, 0.29, 0.54], "r²SCAN+rVV10": [-0.23, 0.02, 0.27], "optB88-vdW": [0.04, 0.29, 0.54], "RPBE": [0.67, 0.92, 1.16]}, "log10_rate_constant_per_s": {"rev-vdW-DF2": [4.4, 6.5, 7.9], "r²SCAN+rVV10": [1.5, 4.1, 5.9], "optB88-vdW": [4.4, 6.4, 7.9], "RPBE": [11.0, 12.0, 12.6], "range": [9.5, 7.9, 6.7], "range_without_RPBE": [2.9, 2.4, 2.0]}}, "in_rev-vdW-DF2": {"bonded": "P to 1 Mo", "bonds_to_the_slab_Å": {"P2–Mo(s)": [2.35]}, "own_bonds_Å": {"F1–P2": 1.59, "P2–F3": 1.59, "P2–F4": 1.58}, "bader_charge_e": -0.24, "bader_charges_e": {"F1": -0.8, "P2": 2.18, "F3": -0.81, "F4": -0.8}, "work_function_eV": {"clean": 4.92, "with_it": 5.08}, "d_band_centre_of_the_bonded_atoms_when_clean_eV": -0.32, "largest_move_of_a_slab_atom_Å": 0.25, "wavenumbers_cm-1": "20 44 58 184 188 197 342 357 482 784 794 803", "structure_Å": "F1 0.00 0.00 2.62; P2 -1.06 -0.38 1.50; F3 -1.37 -1.83 2.08; F4 -2.29 0.36 2.16; Mo(s) -0.55 -0.01 -0.77"}, "run_times": ["a search for a fragment's poses with the learned potential PET-MAD (58 atoms): 583 s on 16 vCPUs (AMD EPYC).", "relaxations with a learned potential, and not DFT (58 atoms): 26 s on one shared H100.", "rev-vdW-DF2 relaxation of a slab, 5 runs (54 to 58 atoms): 20 to 109 s each on 16 vCPUs (AMD EPYC, Intel Xeon).", "rev-vdW-DF2 single point on a slab, with a search for lower electronic states, 3 runs (54 to 58 atoms): 14 to 210 s each on 16 vCPUs (AMD EPYC, Intel Xeon).", "r²SCAN+rVV10 single point on a slab, with a search for lower electronic states, 2 runs (54 to 58 atoms): 105 to 112 s each on 16 vCPUs (Intel Xeon).", "optB88-vdW single point on a slab, with a search for lower electronic states, 2 runs (54 to 58 atoms): 19 to 66 s each on 16 vCPUs (AMD EPYC, Intel Xeon).", "RPBE single point on a slab, with a search for lower electronic states, 2 runs (54 to 58 atoms): 16 to 31 s each on 16 vCPUs (AMD EPYC, Intel Xeon).", "rev-vdW-DF2 force constants of an adsorbate by finite differences in the DFT code (58 atoms): 171 s on 16 vCPUs (AMD EPYC)."]}